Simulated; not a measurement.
{"formula": "MgAg3Ga", "space_group": "P2_1/c", "property": "Bader charges", "method": {"name": "r²SCAN, with Bader's analysis of the density", "program": "our DFT code", "known_error": "In our tests on over 100 crystals, our DFT code's and VASP's mean charges of an element differed by 0.01 e in the median, and by about 0.3 e at most, in perchlorates, where our DFT code's match a calculation with all the electrons."}, "notes": ["Sites are numbered by element in the order of the structure's list, and are given only where an element's atoms differ by 0.05 e or more.", "A Bader charge is not an oxidation state: in a salt it's usually smaller, and in an alloy it also counts how the atoms share the space.", "Our own script averages the atoms' charges, and gives any maximum of the density on a bond between two like atoms of a non-metal or metalloid to those atoms.", "Electrons between the atoms, as in an electride, count as an atom's unless the density has a maximum there."], "values": {"mean_charges_e": {"Mg": 1.55, "Ag": -0.5, "Ga": -0.05}, "charges_of_unlike_sites_e": {"Ag1": -0.71, "Ag2": -0.57, "Ag3": -0.22}, "mean_basin_volumes_Å3": {"Mg": 6.3, "Ag": 20.7, "Ga": 18.0}}, "structure": {"cell": {"a": 7.559, "b": 5.094, "c": 9.787, "beta": 113.38}, "sites": [["Mg", "4e", 0.0553, 0.1598, 0.1874], ["Ag", "4e", 0.1505, 0.6641, 0.1075], ["Ag", "4e", 0.2512, 0.1791, 0.9921], ["Ag", "4e", 0.4584, 0.1779, 0.8031], ["Ga", "4e", 0.358, 0.6761, 0.9015]], "relaxed_in": "r²SCAN", "starting_structure": "a calculated one from the Alexandria database"}, "ground_state": {"method": "r²SCAN", "program": "our DFT code", "energy_above_hull_meV_per_atom": 26, "magnetic_order": "none"}, "run_times": {"this_property": ["Our DFT code, r²SCAN single point with Bader charges (20 atoms, 270 k-points): 28 s on 16 vCPUs (AMD EPYC)."]}}